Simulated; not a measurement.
{"formula": "Al4TiO8", "space_group": "C2/m", "property": "point defect", "of": {"defect": "O vacancy", "site": ["O", "4i", 0.3564, 0, 0.5435]}, "method": {"name": "r²SCAN supercell at one k-point, searched from several starting structures in PBEsol, corrected for its size, and set against HSE06's band edges", "program": "VASP 6.6.1, with our DFT code for the band edges and the permittivity, and pydefect 0.10.1 for the correction", "known_error": "Seven anion vacancies' levels were 0.6 eV from measured ones on average; formation energies were 0.5 eV off for Schottky and Frenkel pairs, nearly all in halides, and a like calculation of neutral oxygen vacancies was 0.8 eV off."}, "notes": ["Only the nearest neighbours are listed, so longer bonds may be left out. In such a compound of Ti, HSE06's gap may be too wide as well as too narrow, and the levels' depths err with it. The edges' error also passes into the formation energies of charged states, and of those with a shallow or localised carrier.", "The remaining notes are on the crystal's structure and ground state.", "The gap in r²SCAN is typically 20 to 30% too narrow, by our tests."], "caution": "Some of these results are doubtful; see the notes after them.", "values": {"host_band_gap_eV": 4.17, "stable_charges": [2, 1, 0], "further_charges_may_be_stable": true, "transition_levels": [{"charges": "+2/+1", "above_valence_band_eV": 3.19, "below_conduction_band_eV": 0.98, "kind": "electron localised at the defect"}, {"charges": "+1/0", "above_valence_band_eV": null, "below_conduction_band_eV": null}], "formation_energy_with_fermi_level_at_valence_band_top_eV": {"+2": -5.41, "+1": -2.21, "0": null}, "formation_energy_with_fermi_level_in_mid_gap_eV": -1.24, "growth_for_these_energies": {"favours_the_defect": "most", "chemical_potentials_from_elements_at_0_K_eV": {"O": -4.0}, "in_equilibrium_with": ["the phases into which the crystal would decompose, in its place", "solid TiO₂ from the Materials Project", "solid Ti₅O₉"]}, "opposite_growth": {"chemical_potentials_from_elements_at_0_K_eV": {"O": -1.1}, "in_equilibrium_with": ["the phases into which the crystal would decompose, in its place", "O₂ gas at 1000 K and 1 bar"], "adds_to_formation_energy_eV": 2.9}, "unpaired_electrons": {"+2": 0, "+1": 1}, "capture_of_a_carrier": {"charge_before": 1, "captures": "hole", "zero_phonon_line_eV": 3.2, "relaxation_energy_eV": 0.85, "mean_phonon_energy_meV": 87, "huang_rhys_factor": 9.8, "classical_barrier_to_nonradiative_capture_eV": 1.62, "emission_peak_if_radiative_eV": 2.34, "emission_width_at_300_K_eV": 0.66}}, "structure": {"cell": {"a": 11.724, "b": 2.935, "c": 9.248, "beta": 123.82}, "sites": [["Al", "4i", 0.238, 0, 0.6323], ["Al", "4i", 0.4631, 0, 0.2892], ["Ti", "2a", 0, 0, 0], ["O", "4i", 0.1047, 0, 0.6846], ["O", "4i", 0.1702, 0, 0.2259], ["O", "4i", 0.3564, 0, 0.5435], ["O", "4i", 0.439, 0, 0.0834]], "relaxed_in": "r²SCAN", "starting_structure": "a calculated one, made by putting other elements into a structure from the Materials Project or the Crystallography Open Database and relaxing it with the learned potential PET-OMat"}, "ground_state": {"method": "r²SCAN", "program": "our DFT code", "energy_above_hull_meV_per_atom": 21, "magnetic_order": "none"}, "notes_on_the_results": {"notes": ["Charges from +2 to 0 were calculated, in a supercell of 104 atoms whose images lie 11.0 Å apart. There, at one mean-value k-point, away from Γ, VASP relaxed ten defect structures with PBEsol, and then, with r²SCAN, the best at each charge that the defect held. A relaxation stops, often at its first step in the second functional, once it is predicted to gain under 4 meV more in the first or 8 meV in the second, and that gain is counted. One that runs out of steps may have up to 50 meV left. The size correction (after Kumagai and Oba) uses a static permittivity of 8 to 43 by axis. Of three sites it is on the one that is lowest at a charge of +2, by 0.14 and 0.92 eV in PBEsol. Its other charges were started only there, and on another site its levels may differ. Of the four sites that O has, only three were calculated.", "Aligned by the mean electrostatic potential, HSE06's valence-band top lies 0.84 eV below r²SCAN's, and its conduction-band bottom 0.45 eV above r²SCAN's, whose gap is 2.88 eV with the supercell's settings. Unless it is said below, a deep level stays put while those edges move, so its depth changes by that edge's shift.", "At the level (+2/+1) the electron is localised on and around one Ti (one with 6 O neighbours). Its energy is taken from the orbital that it fills, in the distorted cell with that orbital empty, since r²SCAN would spread it out, and moves with the conduction-band bottom from r²SCAN to HSE06. The level (+1/0) isn't given: a further electron may well be held like the one before it, but this method can't show how deeply. It isn't known whether the defect can turn negative.", "At a charge of +2, one Al atom nearby moves 1.2 Å away from the site, and then has 4 O at 1.76 to 1.87 Å. At a charge of +1 the defect has the localised electron. 55% of its orbital is on one Ti, with 28% on another Ti nearby. The first Ti's 6 bonds to O, of 1.91 to 2.01 Å, lengthen by between 0.01 and 0.09 Å.", "These energies put the crystal 21 meV per atom above its competing phases of other formulas, which is within the functional's error, so it is taken as level with them, which narrows the chemical potentials' range or fixes them.", "At a charge of +1 the defect can capture a hole from the valence-band top, which frees 3.20 eV. The atoms then move, by 1.0 amu^½ Å in mass-weighted distance, and give 0.85 eV to phonons, so the emission peaks at 2.34 eV. Of that relaxation, 0.37 eV is the correction for the cell's size, mostly for the ions' polarisation beyond it. The motion and its forces are only those within the cell. By the forces that set off that motion, the phonons' mean energy is 87 meV, and so the Huang–Rhys factor is 9.8. That makes the band 0.64 eV wide at half its height in the cold, and 0.66 eV at 300 K. The two states' parabolas cross 1.6 eV up, which is the classical barrier to capture without light. Any error in HSE06's gap passes into these energies. Stiff modes rule the phonons' mean energy, so the Huang–Rhys factor is a lower bound. The hole is taken from its band's edge, though by this method it first traps itself in this crystal, by 1.10 eV, which would lower the zero-phonon line by as much. In our tests in GaN, this method's emission peaks were 0.15 to 0.9 eV too low.", "These further numbers aren't settled. By r²SCAN's own states, at +2, +1 and 0, without the trapped one, the metastable (+1/0) lies 0.64 eV below the conduction-band bottom.", "By this method an electron also traps itself in the perfect crystal, by 0.65 eV, so no more than the rest of its depth binds it to the defect.", "These numbers aren't settled, and are only for information. With the Fermi level at the valence-band top, the formation energy came out at 1.86 eV or less at a charge of 0. A bound isn't a run's energy, but that of the next charge with a weakly bound carrier added.", "O₂ is taken as no richer than at 1000 K and 1 bar, and all else is at 0 K. With the Fermi level less than 2.70 eV above the valence-band top its energy is below zero, so it would form until it had pushed the Fermi level back."]}, "run_times": {"this_property": ["Our DFT code, r²SCAN single point (13 atoms, 80 k-points): 6 s on 4 vCPUs (Intel Xeon 6975P-C).", "Our DFT code, HSE06 single point with band energies (13 atoms, 108 k-points, bands at 3 k-points): 63 s on 16 vCPUs (AMD EPYC).", "Our DFT code, r²SCAN single point with band energies (13 atoms, 144 k-points, bands at 4 k-points): 9 s on 4 vCPUs (AMD EPYC).", "Our DFT code, r²SCAN DFPT Γ-point phonons, permittivity and Born charges with their ground state (13 atoms, 108 k-points, further k-points of its own for the field's response): 40 s on 4 vCPUs (Intel Xeon 6975P-C).", "pydefect, finite-size charge corrections, 14 runs: 2 to 5 s each on 4 vCPUs, summing to 38 s.", "Its runs, timed or not, include those on the perfect crystal, and any on an element, but not those behind its hull of competing phases."]}}